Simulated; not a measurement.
{"material": "amorphous Si₅₅La₃₆Mg₉ oxide", "nominal_atomic_percent": {"La": 13.19, "Mg": 3.3, "O": 63.37, "Si": 20.15}, "how_its_cells_were_made": "The learned potential PET-MAD-S 1.6 cooled 6 melts of about 99 atoms (starting temperature 3800 to 4300 K) at 84 to 94 K/ps, with its pressure corrected to DFT's, to 45% of their starting temperature, and then to 300 K in a few ps. VASP, in r²SCAN+rVV10 without spin, then relaxed each glass's atoms and volume at 0 K. Springs kept the hot anions from pairing. So fast a quench leaves more disorder than a real glass has, and the composition may really crystallise or unmix.", "cell": "Number 2 of 6. One cell's values scatter about the glass's.", "atoms_in_the_cell": {"La": 12, "Mg": 4, "O": 62, "Si": 20}, "structure": {"method": "A learned potential's quench, last relaxed in r²SCAN+rVV10 by our DFT code.", "cubic_cell_side_angstrom": 11.09, "positions_angstrom": {"La": [[5.06, 0.23, 7.65], [0.52, 8.61, 4.63], [7.27, 9.57, 2.32], [7.08, 2.95, 4.76], [8.13, 5.19, 0.56], [5.01, 8.12, 5.09], [2.5, 3.64, 8.33], [1.18, 0.09, 7.78], [10.97, 1.5, 4.46], [8.38, 6.39, 4.95], [2.88, 6.86, 2.12], [9.91, 8.65, 10.12]], "Mg": [[5.34, 4.1, 2.4], [2.98, 2.36, 5.36], [10.39, 2.93, 9.75], [5.94, 5.69, 7.76]], "O": [[5.08, 10.75, 0.91], [3.39, 4.46, 2.4], [10.72, 6.39, 4.41], [4.39, 10.45, 5.47], [6.16, 6.37, 9.75], [1.5, 8.84, 6.88], [6.41, 0.47, 3.4], [10.9, 10.46, 3.24], [1.53, 2.96, 1.08], [3.62, 0.28, 3.16], [0.86, 4.96, 2.48], [9.29, 2.84, 7.96], [4.59, 6.28, 6.52], [5.18, 1.73, 10.35], [5.81, 4.69, 0.58], [7.12, 7.17, 6.79], [10.12, 5.16, 7.12], [0.94, 1.84, 9.8], [0.49, 2.74, 6.73], [10.25, 10.99, 5.98], [7.24, 4.37, 7.17], [4.53, 4.6, 9.15], [9.99, 9.93, 8.25], [9.45, 3.33, 5.3], [3.1, 4.14, 6.07], [7.58, 8.45, 9.02], [0.43, 0.53, 0.94], [7.54, 1.17, 0.47], [3.01, 6.49, 4.53], [3.2, 10.41, 8.98], [9.4, 1.18, 2.3], [9.4, 5.94, 2.27], [7.78, 9.87, 6.77], [2.03, 6.18, 7.05], [7.67, 7.74, 0.42], [2.64, 7.82, 9.07], [6.49, 4.93, 3.98], [9.69, 8.4, 5.97], [7.16, 8.18, 3.99], [5.42, 8.77, 10.51], [2.78, 9.06, 4.0], [5.44, 8.98, 7.42], [4.78, 2.29, 4.43], [9.41, 3.04, 0.32], [0.59, 7.49, 2.27], [1.91, 0.31, 5.19], [3.76, 6.26, 0.09], [0.93, 9.64, 9.91], [3.08, 1.67, 7.35], [2.91, 0.96, 0.25], [6.9, 1.85, 6.95], [6.87, 0.14, 9.2], [7.29, 2.83, 9.47], [4.95, 8.43, 2.06], [0.18, 7.14, 8.51], [9.32, 6.04, 9.69], [4.86, 2.05, 1.85], [1.75, 2.75, 3.74], [7.63, 3.19, 2.24], [3.01, 9.07, 0.32], [0.35, 4.5, 9.23], [9.43, 9.91, 1.05]], "Si": [[1.63, 7.55, 7.83], [3.19, 5.72, 5.93], [4.57, 9.21, 0.71], [8.49, 2.18, 1.35], [10.36, 10.95, 1.82], [6.69, 7.84, 10.24], [6.79, 1.4, 10.12], [7.6, 2.96, 7.87], [10.19, 3.56, 6.73], [1.95, 3.73, 2.48], [2.49, 9.26, 9.85], [3.11, 10.55, 4.48], [1.43, 1.57, 0.25], [9.42, 9.81, 6.73], [4.97, 1.17, 3.29], [4.91, 5.41, 10.5], [10.51, 5.69, 8.65], [10.9, 6.16, 2.82], [6.99, 8.63, 7.48], [4.46, 1.13, 0.56]]}}, "density": {"method": "The volume that VASP's r²SCAN+rVV10 gave after the learned potential's quench.", "known_error": "It was 4% from the measured density (root mean square) in 45 oxide glasses and dense films.", "g_per_cm3": 4.04}, "thermal_conductivity": {"method": "Calculated by the harmonic theory of Allen and Feldman, in r²SCAN+rVV10 without spin, by our plane-wave PAW DFT code. That relaxed the cell's atoms again at its volume, to 0.003 eV/Å, and found its force constants by perturbation theory, at 500 eV and Γ. They were interpolated to 4×4×4 wavevectors, with the long-ranged forces of the Born charges. A mode's diffusivity sums its couplings to the others by the heat flux, and we gave that sum's delta function a Gaussian's standard deviation of 1.2 meV, which is four spacings of the lower half of the modes. The modes have Bose–Einstein statistics, and the structure is frozen at every temperature. Anharmonicity, the long free paths of sound waves, any electrons' heat and a film's interfaces are left out.", "known_error": "It usually reads low, and it failed its check on films. For about 55 bulk oxide glasses at room temperature, it gave a median 0.8 of the measured value, and 0.65 to 1.1 for eight in ten. About a quarter of those were measured as diffusivities, which we multiplied by our own heat capacities. For 19 oxide and nitride films the median was 0.8 too, but that range was 0.5 to 1.6, and it predicted the changes between one laboratory's films no better than assuming none. In–Zn and In–Ga–Zn oxides read 0.45 to 0.75, and no oxide of Hf or Zr could be checked. Other temperatures are nearly unchecked, and the cold values can be much lower still, as Si₃N₄'s was at 100 K.", "at_300_k_w_per_m_k": 0.679, "along_x_y_and_z_at_300_k_w_per_m_k": [0.736, 0.678, 0.622], "by_temperature_w_per_m_k": {"100 K": 0.368, "150 K": 0.492, "200 K": 0.576, "250 K": 0.635, "300 K": 0.679, "400 K": 0.736, "500 K": 0.772, "600 K": 0.794}}, "dielectric_response": {"method": "Perturbation theory in r²SCAN+rVV10 by our DFT code, on a shifted 2×2×2 mesh, with the ions' part from the harmonic modes at Γ. One soft mode can dominate that part in a cell.", "known_error": "These weren't themselves checked against measurements. In 356 oxide cells both constants were a median 2% above those of a method in VASP, whose static constant erred by about 25% against measured oxides. That one was 1.6 to 1.8 times too high for five of nine films with much La or Zr, and only 0.4 to 0.6 of the four highest measured constants, those of Nb₂O₅, SrTa₂O₆, LaLuO₃ and a bismuth borate.", "electronic_dielectric_constant": 3.01, "static_dielectric_constant": 10.6, "mean_born_charges_e": {"La": 3.95, "Mg": 2.11, "O": -1.93, "Si": 3.19}}, "run_times": ["r²SCAN+rVV10 relaxation, perturbation theory with a field and Allen–Feldman sums in our DFT code (98 atoms): 514 s on 16 vCPUs (AMD EPYC)."]}